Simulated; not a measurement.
{"formula": "Cu2AuSn", "space_group": "Ama2", "property": "orbital make-up of the electronic states", "method": {"name": "r²SCAN, with Löwdin's projections of the states", "program": "our DFT code", "known_error": "In our tests on 61 crystals, our DFT code and VASP agreed within 0.05 eV on a centre and 1 point on a share nine times in ten, but another choice of orbitals often changes a share by 10 to 60% of itself, and typically moves a centre by 0.1 eV, or by 0.3 for an early metal's d and 0.7 for a metal's p."}, "notes": ["Our DFT code projects the states on free atoms' orbitals, made orthogonal by Löwdin's method, and our own script averages over energy, so counts and shares are approximate.", "A shell's centre is the mean energy of the middle 80% of its filled states, over all its element's atoms, and its marks are the means around their 10% and 90% points. Its count includes its share of the bonds, so a formally empty shell has one too.", "Energies are from the Fermi level, and states are counted down to −12 eV, or −17 for Sn 5s and Sn 5p. A shell may have gaps between its marks, so its centre is a mean and needn't be a level. Weight in a distant band can pull a mark far out, and the centre too.", "Densities of states are of both spins, and are converged to about 5%, except beside narrow peaks and in dips. Those at the Fermi level are averaged over about 0.1 eV, so beside a steep edge they take in its tail.", "The rest of the states lies in shells that aren't named, such as most elements' outer s, or in no orbital, as between the atoms. Most metals' empty p shells aren't projected on, so their neighbours' counts and shares take in part of that weight.", "These states are calculated without spin–orbit coupling, which would split Au 5d and Sn 5p."], "structure": {"cell": {"a": 4.36, "b": 10.33, "c": 5.69}, "sites": [["Cu", "4b", 0.25, 0.0707, 0], ["Cu", "4b", 0.25, 0.3548, 0.2824], ["Au", "4b", 0.25, 0.0926, 0.5235], ["Sn", "4b", 0.25, 0.3327, 0.7503]], "relaxed_in": "r²SCAN", "starting_structure": "a calculated one from the Alexandria database"}, "values": {"filled_shells": {"Cu 3d": {"electrons_per_atom": 9.8, "centre_eV": -3.0, "lower_mark_eV": -4.3, "upper_mark_eV": -2.1}, "Au 5d": {"electrons_per_atom": 9.7, "centre_eV": -5.33, "lower_mark_eV": -6.6, "upper_mark_eV": -3.0}, "Sn 5s": {"electrons_per_atom": 1.6, "centre_eV": -7.79, "lower_mark_eV": -10.4, "upper_mark_eV": -1.7}, "Sn 5p": {"electrons_per_atom": 3.2, "centre_eV": -3.91, "lower_mark_eV": -7.3, "upper_mark_eV": -0.6}}, "states_at_the_fermi_level_per_eV_per_atom": 0.26, "mean_states_per_eV_per_atom_in_ranges_from_the_fermi_level": {"−1.5 to 0 eV": 0.37, "−0.3 to 0 eV": 0.27, "0 to 0.3 eV": 0.26, "0 to 1.5 eV": 0.23}, "shares_at_the_fermi_level_percent": {"Sn 5p": 43, "Cu 3d": 17, "Au 5d": 7, "Sn 5s": 6, "the rest": 27}, "states_at_the_fermi_level_per_eV_per_atom_of_its_element": {"Cu 3d": 0.086, "Au 5d": 0.076, "Sn 5s": 0.064, "Sn 5p": 0.44}}, "ground_state": {"method": "r²SCAN", "program": "our DFT code", "energy_above_hull_meV_per_atom": 100, "magnetic_order": "none"}, "notes_on_the_results": {"notes": ["Within 1.5 eV of the Fermi level the density of states, per eV and atom and averaged over about 0.1 eV, is highest (0.50) at the lower end of that range. Within 1.5 eV of the Fermi level it is lowest (0.20) at +1.00 eV."]}, "run_times": {"this_property": ["Our DFT code, r²SCAN single point with density of states (8 atoms, 392 k-points, 2,535-point k-mesh for the density of states): 44 s on 16 vCPUs (Intel Xeon)."]}}